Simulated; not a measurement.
{"step": "AlCl3F* → AlCl2F* + Cl*", "face": "RuAl(100)", "about": "Part of a network of reactions for the thermal atomic layer deposition of RuAl on itself. The slab was cut from the crystal at rev-vdW-DF2's lattice (a = 2.993 Å), and is 8.8 Å thick, with its lowest 57% of atoms held and Al outermost. In rev-vdW-DF2 it had the lowest surface energy of 8 endings of 5 low-index faces that aren't polar, each in its smallest cell, at chemical potentials midway between those of the film's equilibria with its two neighbouring solids. In rev-vdW-DF2's tests of this slab with Cl, CO and an adatom, a finer k-mesh than the energies' moved an energy of adsorption by up to 0.02 eV (0.9%), a wider cell (where the site was the same) by 0.02 eV (0.9%), and more held layers by 0.02 eV (1.2%), where the percentages are of those energies' mean size.", "method": "Plane-wave PAW DFT in our DFT code. rev-vdW-DF2 made the structures and vibrations, from starts that learned potentials proposed, and r²SCAN+rVV10, optB88-vdW and RPBE are single points on those structures. optB88-vdW is close kin to rev-vdW-DF2, so their agreement shows little, and RPBE has no dispersion, so it binds large fragments too weakly. A star marks what is adsorbed. Each fragment is alone in its cell on a clean face, where a film that grows is crowded and rough. Energies are electronic, with no zero-point energy unless they say so. The slab is Al48Ru36, with its lowest 48 atoms held, in a cell of 1.07 nm² by 25 Å, with a dipole correction. Its k-mesh is 2×2 shifted for structures and 3×3 for energies, which are extrapolated from a Gaussian smearing of 0.2 eV. Each energy had a search for lower electronic states. rev-vdW-DF2's also tested for a magnet, and the other methods have spin only where it found one. Wavenumbers are with the slab held still, so by the reduced mass the stretch of a bond to one of its atoms is too low, by up to about half where that atom is much the lighter. Reactants and products are each at their lowest found, and apart, from runs that aren't among those timed here. Atoms count as bonded within 1.22 times the sum of their covalent radii plus 0.1 Å, and hollows of different stacking aren't told apart.", "search": "The learned potential PET-MAD began 18 scans and 40 guesses with the bonds half made, and refined the lowest, which it also tried at 24 other places. Another learned potential climbed from 32 copies of the lowest tops. DFT tried 2 of the lowest paths, and a lower one may exist. Moves between sites and conformers are taken to be faster than the step. One calculator jumped between all these structures, which is the likely cause of any warning on its trajectory's energy.", "known_errors": ["Against 15 barriers of small molecules on Ru, Rh, Ir and NiAl, derived from measurements (three are those of functionals that match molecular beams, one of them RPBE), the mean absolute error was 0.41 eV (46% of the mean size) in rev-vdW-DF2, 0.50 (55%) in r²SCAN+rVV10, 0.35 (39%) in optB88-vdW and 0.16 (18%) in RPBE. On average rev-vdW-DF2 put the 7 from the gas 0.56 eV (77%) too low, the 5 splittings on the surface 0.29 eV (31%) too low and the 3 recombinations 0.28 eV (22%) too high. In rev-vdW-DF2, 29 differences between them of over 0.2 eV (0.87 on average) were 58% off, and 86% had the right sign. So rev-vdW-DF2 missed our pass mark (0.2 eV and 25%, with differences under 50% off and 85% right in sign). RPBE met it. Trends between faces are barely tested. No measured case had a halogen, a precursor or a large ligand, or was on Mo or a silicide.", "In all 26 whole reactions that were checked against tabulated enthalpies (of metal halides, carbonyls and RuO₄), all four methods put the way from the gaseous precursor to the film too far uphill, by a mean 1.6 to 1.9 eV a molecule (47% to 57% of the mean size). Their spread doesn't show this error, and how it's shared among the steps is unknown.", "A random 162 steps were searched again on PET-MAD alone, about three times as hard and from another seed. In rev-vdW-DF2 its top was over 0.1 eV lower (about 14% of a typical barrier) in 24, and that much higher in 11. Only 10 of the lower ones were converged saddles that lead to the products, and those were at most 0.5 eV lower.", "As a test of the program alone, VASP made r²SCAN+rVV10 single points on the same structures for 1099 steps of smaller fragments without spin. Its barriers differed from our DFT code's by a mean 0.004 eV (0.6% of their mean size), and by at most 0.03."], "outcome": "The top is a saddle that was converged on DFT's forces, with a negative curvature along its mode. DFT relaxations from its two sides gave the structures before and after it. Those could stop at 0.05 eV/Å, so either may be a shelf and no true minimum.", "top_above_the_reactants_eV": {"rev-vdW-DF2": 0.21, "r²SCAN+rVV10": 0.27, "optB88-vdW": 0.18, "RPBE": 0.15, "range": "0.12 eV, 59% of their mean size (0.09 eV without RPBE)"}, "reaction_energy_eV": {"rev-vdW-DF2": 0.06, "r²SCAN+rVV10": 0.13, "optB88-vdW": 0.02, "RPBE": -0.15, "range": "0.28 eV, of values near zero (0.11 eV without RPBE)", "signs": "differ, but only by RPBE's"}, "rates": {"about": "By transition-state theory, at kT/h over the highest in free energy of the top and the two sides, with no tunnelling, diffusion or count of equivalent paths. Where two fragments meet, a constant is per site, and is to be multiplied by both coverages. The adsorbate's atoms vibrate harmonically on a rigid slab, with imaginary modes and those under 50 cm⁻¹ raised to that, which understates the entropy of what is loosely bound.", "°C": [200, 300, 400], "forward": {"rev-vdW-DF2_zero_point_change_to_the_top_eV": -0.01, "rev-vdW-DF2_prefactor_over_the_top_at_300_°C_per_s": "6.7e+12", "log10_rate_constant_per_s": {"rev-vdW-DF2": [10.7, 11.1, 11.4], "r²SCAN+rVV10": [10.1, 10.6, 10.9], "optB88-vdW": [10.9, 11.3, 11.5], "RPBE": [11.3, 11.6, 11.8], "range": [1.2, 1.0, 0.9], "range_without_RPBE": [0.8, 0.7, 0.6]}}, "backward": {"rev-vdW-DF2_zero_point_change_to_the_top_eV": 0.0, "rev-vdW-DF2_prefactor_over_the_top_at_300_°C_per_s": "5.4e+11", "log10_rate_constant_per_s": {"rev-vdW-DF2": [10.1, 10.4, 10.6], "r²SCAN+rVV10": [10.3, 10.5, 10.7], "optB88-vdW": [10.0, 10.3, 10.5], "RPBE": [8.6, 9.1, 9.5], "range": [1.7, 1.4, 1.2], "range_without_RPBE": [0.3, 0.2, 0.2]}}}, "in_rev-vdW-DF2": {"apart": {"AlCl3F*": "Al to 4 Al and 1 Ru; Cl to 1 Al (×3); F to 1 Al", "AlCl2F*": "Al to 4 Al and 1 Ru; Cl to 1 Al (×2); F to 1 Al", "Cl*": "Cl to 1 Al"}, "along_the_path": {"before": {"eV_against_the_top_on_the_structures_mesh": -0.22, "parting_Al1–Cl4_Å": 2.43, "bonded": "Al to 4 Al and 1 Ru; Cl to 1 Al (×3); F to 1 Al"}, "top": {"eV_against_the_top_on_the_structures_mesh": 0.0, "parting_Al1–Cl4_Å": 3.51, "bonded": "Al to 4 Al and 1 Ru; Cl to 1 Al (×2); Cl to 2 Al; F to 1 Al"}, "after": {"eV_against_the_top_on_the_structures_mesh": -0.02, "parting_Al1–Cl4_Å": 3.82, "bonded": "Al to 4 Al and 1 Ru; Cl to 1 Al (×2); Cl to 2 Al; F to 1 Al"}}, "at_the_top": {"bonds_to_the_slab_Å": {"Al1–Ru(s)": [2.49], "Al1–Al(s)": [2.63, 2.75, 2.79, 2.96], "Cl2–Al(s)": [2.54], "Cl3–Al(s)": [2.62], "Cl4–Al(s)": [2.33, 2.79], "F5–Al(s)": [1.87]}, "own_bonds_Å": {"Al1–Cl2": 2.23, "Al1–Cl3": 2.22, "Al1–F5": 1.83}, "bader_charge_e": -1.31, "bader_charges_e": {"Al1": 2.18, "Cl2": -0.85, "Cl3": -0.84, "Cl4": -0.84, "F5": -0.95}, "work_function_eV": {"clean": 3.36, "with_it": 4.3}, "d_band_centre_of_the_bonded_atoms_when_clean_eV": -1.24, "largest_move_of_a_slab_atom_Å": 0.48, "wavenumbers_cm-1": "41i 73 83 93 117 130 148 196 216 227 229 348 400 453 502", "structure_Å": "Al1 0.00 0.00 1.70; Cl2 -2.01 -0.13 2.66; Cl3 1.77 0.85 2.73; Cl4 -1.27 3.23 2.22; F5 0.41 -1.76 1.96; Ru(s) -0.02 0.24 -0.78; Al(s) -2.26 -0.19 0.13; Al(s) -0.49 2.48 0.15; Al(s) 2.21 0.71 0.15; Al(s) 0.46 -2.05 0.11; Al(s) -2.86 3.93 0.04"}}, "run_times": ["a search for a fragment's poses with the learned potential PET-MAD (89 atoms): 367 s on 16 vCPUs (AMD EPYC).", "a search for a step's saddles with the learned potential PET-MAD (89 atoms): 435 s on 16 vCPUs (Intel Xeon).", "rev-vdW-DF2 search for a saddle and its ends in our DFT code, with the learned potential PET-MAD choosing the steps (89 atoms): 1,014 s on 16 vCPUs (Intel Xeon).", "rev-vdW-DF2 relaxation of a slab in our DFT code (84 atoms): 28 s on 16 vCPUs (AMD EPYC).", "rev-vdW-DF2 single point on a slab in our DFT code, with a search for lower electronic states, 3 runs (84 to 89 atoms): 19 to 596 s each on 16 vCPUs (AMD EPYC).", "r²SCAN+rVV10 single point on a slab in our DFT code, with a search for lower electronic states, 2 runs (84 to 89 atoms): 89 to 194 s each on 16 vCPUs (AMD EPYC).", "optB88-vdW single point on a slab in our DFT code, with a search for lower electronic states, 2 runs (84 to 89 atoms): 40 to 42 s each on 16 vCPUs (AMD EPYC).", "RPBE single point on a slab in our DFT code, with a search for lower electronic states, 2 runs (84 to 89 atoms): 21 to 43 s each on 16 vCPUs (AMD EPYC, Intel Xeon).", "searches for saddles and their ends with a learned potential, and not DFT (89 atoms): 18 s on one shared H100.", "rev-vdW-DF2 force constants of an adsorbate by finite differences in our DFT code (89 atoms): 318 s on 16 vCPUs (AMD EPYC)."]}